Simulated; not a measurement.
{"formula": "Sc4AsP2S", "space_group": "P2/m", "property": "relaxed structure and formation energy", "method": {"name": "r²SCAN", "program": "dft", "known_error": "On compounds other than oxides and halides in our tests, it missed measured formation enthalpies by 0.06 eV per atom and volumes by 1.6% on average. Its competing phases and elements may have used any of our builds. Put on one zero, their energies agreed within 0.13 meV per atom in nine of ten, but about one magnetic run in fifty ended in another state."}, "notes": ["A learned potential took the relaxation's first steps, and DFT finished it. No distortion of lower symmetry was looked for, except any that an order of spins or orbitals brings, so the crystal may be unstable against one.", "The hull is built from a list of measured and predicted phases of these elements, in the same method. Most of those were relaxed by a learned potential and then loosely by DFT, which in a few left the potential's cell as it was.", "In our tests the cohesive energies of 22 transition metals missed by 0.4 eV per atom on average, and a compound carries its elements' errors in proportion.", "The states at the Fermi level are averaged over about 0.1 eV.", "A label such as Sc1 counts that element's sites, in the structure's order.", "The formation energy is relative to hcp Sc (ferromagnetic in r²SCAN, unlike the real metal; the moments lower that metal by about 40 meV per Sc atom), black As (not its usual form), black P (measured enthalpies usually start from red P or else from white P, which lies higher) and orthorhombic S₈.", "Our list of phases has no other structure of this formula, so none was compared."], "structure": {"cell": {"a": 6.527, "b": 3.769, "c": 6.537, "beta": 109.42}, "sites": [["Sc", "2m", 0.2469, 0, 0.7414], ["Sc", "2n", 0.253, 0.5, 0.2576], ["As", "1a", 0, 0, 0], ["P", "1f", 0, 0.5, 0.5], ["P", "1g", 0.5, 0, 0.5], ["S", "1e", 0.5, 0.5, 0]], "relaxed_in": "r²SCAN", "before_relaxation": {"source": "a calculated one from the Alexandria database", "space_group": "P2/m", "cell": {"a": 6.528, "b": 3.772, "c": 6.538, "beta": 109.32}, "sites": [["Sc", "2m", 0.2474, 0, 0.7412], ["Sc", "2n", 0.254, 0.5, 0.2583], ["As", "1a", 0, 0, 0], ["P", "1f", 0, 0.5, 0.5], ["P", "1g", 0.5, 0, 0.5], ["S", "1e", 0.5, 0.5, 0]]}}, "values": {"formation_energy_eV_per_atom": -1.82, "energy_above_hull_meV_per_atom": 4, "cohesive_energy_eV_per_atom": 5.41, "band_gap_eV": 0.0, "states_at_fermi_level_per_eV_per_atom": 0.23, "unenhanced_sommerfeld_coefficient_mJ_per_K2_per_mol_of_atoms": 0.54, "density_g_per_cm3": 3.82, "volume_Å3_per_atom": 18.96, "magnetic_order": "none", "dimensions_of_bonding": 3, "is_polar": false, "nearest_neighbours_Å": {"Sc–P": 2.64, "Sc–S": 2.69, "Sc–As": 2.7}, "neighbours": {"Sc1": "3 P at 2.64 Å, 1 As at 2.70 Å, 2 S at 2.70 Å and 12 Sc at 3.69 to 3.86 Å [ScP₃AsS₂ octahedron]", "Sc2": "3 P at 2.64 Å, 1 S at 2.69 Å, 2 As at 2.70 Å and 12 Sc (3 at 3.69, 6 at 3.77 and 3 at 3.85 Å) [ScP₃SAs₂ octahedron]", "As": "6 Sc at 2.70 Å", "P1": "6 Sc at 2.64 Å", "P2": "6 Sc at 2.64 Å", "S": "6 Sc (2 at 2.69 and 4 at 2.70 Å)"}, "lowest_mixture_of_other_formulas": [{"formula": "Sc3P2S", "space_group": "Immm", "share_of_atoms": 0.45, "formation_energy_eV_per_atom": -1.899, "structure_is_from": "OQMD"}, {"formula": "Sc6As5S", "space_group": "C2/m", "share_of_atoms": 0.3, "formation_energy_eV_per_atom": -1.706, "structure_is_from": "Alexandria"}, {"formula": "Sc5P4S", "space_group": "I4/m", "share_of_atoms": 0.25, "formation_energy_eV_per_atom": -1.831, "structure_is_from": "Alexandria"}], "energy_above_that_mixture_meV_per_atom": 4}, "notes_on_the_results": {"notes": ["Through its 1 As, 3 P and 2 S, Sc1 shares edges with 12 Sc, and corners with 6 Sc (Sc–P/As/S–Sc 180°). Through its 2 As, 3 P and 1 S, Sc2 shares edges with 12 Sc, and corners with 6 Sc (Sc–P/S/As–Sc 180°).", "No lower state came from starting with parallel spins."]}, "run_times": {"relaxation_and_ground_state": ["The learned potential PET-MAD, first guess at the structure, which DFT may not use (8 atoms): 12 s on 4 vCPUs (AMD EPYC).", "r²SCAN single point, 4 runs (8 atoms): from 9 s (54 k-points, spin-polarised) to 18 s (240 k-points, spin-polarised, light settings) on 4 vCPUs (AMD EPYC), summing to 54 s.", "r²SCAN single point (8 atoms, 616 k-points): 11 s on 16 vCPUs (AMD EPYC).", "r²SCAN relaxation (8 atoms, 250 k-points, 4 steps): 10 s on 16 vCPUs (AMD EPYC).", "r²SCAN single point with band energies (8 atoms, 288 k-points, bands at 414 k-points): 14 s on 16 vCPUs (AMD EPYC).", "Together these used 14 vCPU-minutes."]}}